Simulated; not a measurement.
{"film": "amorphous In–Ga–Zn oxide (In:Ga:Zn = 2:1:1)", "defect": "one added F", "series": "Added F atoms in amorphous In–Ga–Zn oxide (In:Ga:Zn = 2:1:1), from site to site", "method": "Plane-wave PAW DFT in our DFT code, at the one k-point (¼, ¼, ¼) and at the film's own fixed lattice. r²SCAN found the structures, with the middle of a smooth cutoff at 330 eV in the searches and then at 540 eV. HSE06, DD-PBE0 and HISS are single points at those structures, at 510 eV. DD-PBE0 has 1/ε∞ = 0.267 of exact exchange, by the film's calculated ε∞, and HISS is a double range-separated hybrid. An even number of electrons was relaxed without spin, and then tested for a lower magnetic state in r²SCAN, but not in the hybrids. \"HSE06, relaxed\" is no single point, but has each structure converged again in HSE06. At each charge DFT relaxed starting structures about the site. Where a first round of those gave a form of the wanted sort, with an even number of electrons, a learned potential proposed more. The lowest form of that sort was taken, which needn't be the lowest in the cell. Where hops were searched, it then settled, step by step, into any lower minimum that it reaches with its charge kept, either over less than 0.2 eV or, if that minimum is no hop away, by a way no higher than its lowest hop. The film wasn't annealed about it. Only the ion F⁻ was searched, between the film's atoms or in the place of an O that it pushes out. The first starts lay within about 3.5 Å of the chosen O, and were followed wherever they relaxed to. A formation energy has the Fermi level at the same method's conduction edge, counts F from ½F₂ at rest, and has Kumagai and Oba's correction for a charge's images. The edges are from a 2×2×2 mesh through Γ. Electrons that spread over more than a quarter of the atoms are the band's, and give no value. Atoms' charges and spins, lengths and harmonic wavenumbers are r²SCAN's, the last with all but the defect's own atoms held. A free energy adds the ideal gases, those atoms' modes and an O₂'s spin states, less the chosen O's three modes for each O of the film that those atoms include or replace, and no other change in the film's vibrations or edges. To see whether the glass itself had relaxed, each of r²SCAN's forms was undone and relaxed, which can miss a gain. A form one hop away wasn't, and may include one. It's the end of a hop that was recorded, and others may end lower. In, Ga and Zn count as bonded to O, F or N within 2.65, 2.35 and 2.5 Å, and to Cl within 0.35 more. Two anions are bonded within 2.1 Å, or 2.3 with Cl. A metal's count of O leaves out an added O₂. Its bond to O is broken or made if it passes that length by 0.15 Å on both sides. Coordinates are in Å from the middle of the defect's anions, or from the O that has most of a lone hole, as are a form's distances to the chosen site and to other forms. The film's change leaves out any atom that is added or taken out, with its bonds.", "film's_making": "The film is modelled by 8 cubic, periodic and stoichiometric cells of 171 atoms, with no surface and no hydrogen of their own. A learned potential cooled each from a melt, at 10 K/ps from 1,900 to 700 K, at no pressure. r²SCAN relaxed the cells to zero pressure, though a cube keeps a shear stress of about 1 GPa, and aged them: it put a vacancy (neutral, and +2) or a proton at each O, or a hydride beside each metal atom, relaxed, undid that and relaxed again, and kept any form that was over 0.04 eV lower with no O–O or metal–metal bond. A wider search can still find lower ones. A sputtered or ALD film isn't made so, and its structure may differ.", "known_errors": "At 30 sites of ten such defects in three compositions, r²SCAN's search was repeated with up to twice the starts and other random shakes. Of their 55 forms, 51 kept their energy within 0.05 eV. The other four differed by 0.3 to 0.5 eV (20 to 35% of r²SCAN's mean gap), two each way, so a search can miss a lower form. In cells four times as large, relaxed again in r²SCAN at the lower cutoff and with no new search, 55 formation energies moved by 0.13 eV, and 39 levels by 0.12 (root mean squares; both about 9% of that gap). Those of charged added O, of two holes and of two trapped electrons moved by up to 0.5. At the same structures, 16 r²SCAN levels differed in VASP by 0.04 eV, and 47 formation energies by 0.08 (root mean squares; 3 and 6% of that gap).", "lab_check": "No energy or level of this defect in an amorphous film was compared with a measurement, so those and their trends with composition are unchecked. In crystals, the enthalpies of making ZnF₂ and GaF₃ from their metals' oxides and F₂, with O₂ given off, were compared with measured ones, at 298 K and with r²SCAN's harmonic modes. HSE06's were 2.5% off (0.05 eV for each F; a root mean square), within our bar of 0.2 eV, r²SCAN's and DD-PBE0's 3%, and HISS's 6%. HSE06's gap of amorphous InGaZnO₄ is 21% under measured ones, and DD-PBE0's and HISS's are 8 to 9% over.", "cell": {"atoms": "In36 Ga18 Zn18 O99", "side_Å": 13.11, "film's_density_g/cm³": 6.1}, "site": "cell 7, site 160, an O that was chosen at random, apart from its cell's others", "cell's_gap_eV": {"r²SCAN": 1.35, "HSE06": 2.47, "DD-PBE0": 3.33, "HISS": 3.39, "HSE06, relaxed": 2.51}, "calculated_static_permittivity_in_the_correction": 13.8, "charges": [{"charge": "−1", "starting_structures": "54", "it_is": "a fluoride ion", "its_anions": [{"atom": "F", "its_metals_(and_how_many_O_each_has)": "In at 2.14 Å (5 O), In at 2.19 Å (5 O)", "Bader_charge_e": -0.8}], "from_the_chosen_site_Å": 5.92, "film's_change": {"furthest_move": "O by 2.17 Å", "move_over_0.5_Å": "3 O, 2 Zn and 1 Ga", "bonds_broken": "3 In–O, 1 Ga–O and 2 Zn–O", "bonds_made": "2 In–O, 1 Ga–O and 3 Zn–O"}, "atoms_within_3.5_Å_xyz": "F 0.00 0.00 0.00; In 0.09 -2.13 0.18; In 0.46 1.58 -1.45; O 0.55 2.61 0.62; O -1.57 1.88 -1.43; O -1.88 -2.01 0.89; O 1.07 -0.23 -2.71; O 1.93 -2.20 -0.78; O 0.98 -1.92 2.14; Zn -2.71 1.39 0.20; In -0.37 1.96 2.39; O -1.30 -2.29 -1.69; O 2.45 2.03 -1.11; Ga -2.81 -1.76 -0.67; Zn -0.64 -1.24 -3.12", "its_own_atoms'_wavenumbers_cm⁻¹": [415, 205, 149], "of_which_the_images'_correction_in_r²SCAN_eV": 0.08, "to_add_for_a_free_energy_eV": {"against": "1 bar of F₂"}}], "notes": ["At charge −1, relaxing in HSE06 led to another structure, with a move of 0.9 Å, so that has no value."], "note_on_the_runs": "A run of rough relaxations has up to four, with the time of all and the steps of the longest.", "run_times": ["rough r²SCAN relaxations of a search, in our DFT code, 16 runs (171 to 172 atoms): 169 to 1,950 s each on 4 vCPUs (AMD EPYC, Intel Xeon).", "relaxations with a learned potential, and not DFT (172 atoms): 8 s on one shared H100.", "r²SCAN relaxation and single point, in our DFT code, 2 runs (171 to 172 atoms): 435 to 1,028 s each on 8 vCPUs (Intel Xeon).", "single points in HSE06, DD-PBE0, HISS, with the search for lower states, in our DFT code (172 atoms): 52 s on one H100.", "HSE06 relaxation and single point, in our DFT code (172 atoms): 26 s on one H100.", "r²SCAN force constants by finite differences, in our DFT code, 2 runs (171 to 172 atoms): 213 to 225 s each on 8 vCPUs (AMD EPYC).", "the molecule F₂ in each method, with its modes, in our DFT code (2 atoms): 270 s on 8 vCPUs (AMD EPYC).", "rough r²SCAN relaxations of a search, in our DFT code (171 atoms): 77 s on 8 vCPUs (AMD EPYC).", "r²SCAN relaxation and single point, in our DFT code (171 atoms): 12 s on one H200.", "single points in HSE06, DD-PBE0, HISS, with the search for lower states, in our DFT code (171 atoms): 38 s on one H200.", "HSE06 relaxation and single point, in our DFT code (171 atoms): 22 s on one H200.", "single points in r²SCAN, HSE06, DD-PBE0, HISS, with the search for lower states, in our DFT code (171 atoms): 121 s on one H200.", "single points in HSE06, with the search for lower states, in our DFT code (171 atoms): 41 s on one H200."]}